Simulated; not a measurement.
{"formula": "Ho2Au2In", "space_group": "P4/mbm", "property": "Mössbauer parameters", "of": {"nucleus": "197Au"}, "method": {"name": "r²SCAN", "program": "our DFT code", "known_error": "Those of linear gold(I) were 11 to 38% too small, and those of square-planar gold(III) up to 1.9 mm/s off, most of all where the measured one is near zero."}, "notes": ["Spin–orbit coupling is left out, which can move the gradients at and beside Au and In. In our tests it moved some heavy elements' by next to nothing, and Bi's in Bi₂Se₃ by over half.", "The line was fitted to shifts from −1.47 to +2.45 mm/s, so one outside that range may be further off.", "The remaining notes are on the crystal's structure and ground state.", "Ho is calculated as trivalent, with its 4f electrons held in the core, so their moment and levels are left out. Its PAW file is pslibrary's, regenerated with an added f projector that was set by agreement with VASP.", "The ground state's values with spin–orbit coupling are our DFT code's without it, plus the changes that VASP finds in r²SCAN, since our DFT code can't add it with our PAW files that hold 4f electrons in the core."], "structure": {"cell": {"a": 7.884, "c": 3.678}, "sites": [["Ho", "4g", 0.1688, 0.6688, 0], ["Au", "4h", 0.3711, 0.8711, 0.5], ["In", "2b", 0, 0, 0.5]], "relaxed_in": "r²SCAN", "starting_structure": "a calculated one from the Materials Project"}, "values": {"sites": {"Au": {"isomer_shift_mm_per_s": null, "quadrupole_splitting_mm_per_s": 2.19, "Vzz_1e21_V_per_m2": 19.2, "asymmetry": 0.7, "Vzz_axis": "along c"}}}, "ground_state": {"method": "r²SCAN", "program": "our DFT code", "energy_above_hull_meV_per_atom": 0, "magnetic_order_without_4f_moments": "none"}, "notes_on_the_results": {"notes": ["The parameters are for atoms at rest. Velocities are for the γ ray of 77.3 keV. The splitting has the sign of eQVzz, for the ground level's tabulated quadrupole moment Q of +547 mb (Stone, IAEA, INDC(NDS)-0833, 2021).", "At Au the isomer shift comes out as +6.38 mm/s.", "By Löwdin's projections in our DFT code, Au's d orbitals hold 9.55 electrons, and dxy + dx²−y² − (dxz + dyz)/2 − dz² is 0.00, with z along the axis of Vzz. These counts move charge from anions to cations, so they compare only between sites with like neighbours, and to about 0.03 electron. A positive imbalance makes Vzz more positive, but uneven p orbitals, which aren't counted, often outweigh it.", "The isomer shift is against a source in Pt, from the density at the nucleus by a straight line that is fitted to the measured shifts of 12 sites. It misses those by nearly a fifth of their range, so the shift isn't given as a value. Any hyperfine field from the 4f moments of Ho is left out."]}, "run_times": {"this_property": ["Our DFT code, r²SCAN single point with electric field gradients (10 atoms, 1,782 k-points): 66 s on 4 vCPUs (Intel Xeon).", "Our DFT code, r²SCAN single point with electric field gradients on a coarser k-mesh as a check (10 atoms, 792 k-points): 25 s on 4 vCPUs (Intel Xeon).", "Our DFT code, r²SCAN single point (10 atoms, 400 k-points): 33 s on 4 vCPUs (AMD EPYC).", "Together these used 8.3 vCPU-minutes."]}}